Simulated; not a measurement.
{"formula": "Ti8C4O3", "space_group": "C2/m", "property": "plasma frequency and Fermi velocity", "method": {"name": "r²SCAN", "program": "The DFT code and BoltzTraP2 26.3.1", "known_error": "In our tests on 28 metals, its plasma frequencies missed the measured ones by 13% in the median and were mostly too high, most of all in the magnets Fe and FeSn, at 1.7 and 2.6 times the measured."}, "notes": ["BoltzTraP2 interpolated the bands from 2796 irreducible k-points. The sums over the Fermi surface are at 300 K, without spin–orbit coupling. The plasma frequency is Drude's, unscreened. All electrons are taken to have one mean free path λ, which isn't calculated. Correlations that make electrons heavier are left out."], "values": {"plasma_frequency_eV": 2.94, "rms_fermi_velocity_1e5_m_per_s": 2.87, "resistivity_times_mean_free_path_1e-16_ohm_m2": 17.8, "lowest_plasma_frequency_eV": 2.5, "highest_plasma_frequency_eV": 3.23, "resistivity_times_mean_free_path_along_best_axis_1e-16_ohm_m2": 15.2, "resistivity_times_mean_free_path_along_worst_axis_1e-16_ohm_m2": 23.6}, "structure": {"cell": {"a": 8.567, "b": 8.607, "c": 6.041, "beta": 134.81}, "sites": [["Ti", "4g", 0, 0.2373, 0], ["Ti", "4h", 0, 0.2587, 0.5], ["Ti", "4i", 0.2509, 0, 0.4848], ["Ti", "4i", 0.2571, 0, 0.012], ["C", "2a", 0, 0, 0], ["C", "2d", 0, 0.5, 0.5], ["C", "4e", 0.25, 0.25, 0], ["O", "2b", 0, 0.5, 0], ["O", "4f", 0.25, 0.25, 0.5]], "relaxed_in": "r²SCAN", "starting_structure": "a calculated one from the Alexandria database"}, "ground_state": {"method": "r²SCAN", "program": "dft", "energy_above_hull_meV_per_atom": 39, "magnetic_order": "none"}, "notes_on_the_results": {"notes": ["The plasma frequency is 3.23 eV at 15° from the normal to the bc plane, 3.04 along b and 2.50 at 15° from c, with a root mean square of 2.94.", "The resistivity times λ is 15.2 × 10⁻¹⁶ Ω m² at 16° from the normal to the bc plane, 16.6 along b and 23.6 at 16° from c, with a harmonic mean of 17.8."]}, "run_times": {"this_property": ["r²SCAN single point with band energies, 8 runs (15 atoms, 300 k-points): from 12 s (bands at 150 k-points) to 32 s (bands at 1,398 k-points) on 16 vCPUs (AMD EPYC), summing to 2.6 min.", "BoltzTraP2, band interpolation and Boltzmann transport, 4 runs (15 atoms, 5 bands): from 5 s (150 irreducible k-points) to 58 s (2,796 irreducible k-points) on 4 vCPUs (Intel Xeon), summing to 80 s.", "Together these used 48 vCPU-minutes."]}}